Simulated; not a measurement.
{"formula": "Cs3NaW2O8", "space_group": "P-3m1", "property": "orbital make-up of the electronic states", "method": {"name": "r²SCAN, with Löwdin's projections of the states", "program": "our DFT code", "known_error": "In our tests on 61 crystals, our DFT code and VASP agreed within 0.05 eV on a centre and 1 point on a share nine times in ten, but another choice of orbitals often changes a share by 10 to 60% of itself, and typically moves a centre by 0.1 eV, or by 0.3 for an early metal's d and 0.7 for a metal's p."}, "notes": ["Our DFT code projects the states on free atoms' orbitals, made orthogonal by Löwdin's method, and our own script averages over energy, so counts and shares are approximate.", "A shell's centre is the mean energy of the middle 80% of its filled states, over all its element's atoms, and its marks are the means around their 10% and 90% points. Its count includes its share of the bonds, so a formally empty shell has one too.", "What a shell has below the lowest energy that is counted, as in the 2s bands of N, O and F, is left out, so its count can be short.", "Energies are from the valence-band top, and states are counted down to −12 eV, or −17 for Cs 5p. A shell may have gaps between its marks, so its centre is a mean and needn't be a level. Weight in a distant band can pull a mark far out, and the centre too.", "The shares of the highest filled and the lowest empty state are means over any states that are degenerate with them. Those within 0.3 eV can differ, since a flatter band nearby can outweigh that state.", "The rest of the states lies in shells that aren't named, such as most elements' outer s, or in no orbital, as between the atoms. At the lowest empty state it is so large that the named shells are a poor description. Most metals' empty p shells aren't projected on, so their neighbours' counts and shares take in part of that weight.", "The empty d shell of Cs isn't projected on, so the other atoms' shares take in part of that weight.", "These states are calculated without spin–orbit coupling, which would split Cs 5p and W 5d.", "The remaining notes are on the crystal's structure and ground state.", "In a wide-gap oxide of Ti, V, Nb, Ta, Mo or W, the gap in r²SCAN is typically 0 to 15% below the measured edge of absorption, by our tests."], "structure": {"cell": {"a": 6.361, "c": 8.253}, "sites": [["Cs", "1a", 0, 0, 0], ["Cs", "2d", "1/3", "2/3", 0.3302], ["Na", "1b", 0, 0, 0.5], ["W", "2d", "1/3", "2/3", 0.7648], ["O", "2d", "1/3", "2/3", 0.9791], ["O", "6i", 0.1812, 0.8188, 0.6892]], "relaxed_in": "r²SCAN", "starting_structure": "a calculated one from the Alexandria database"}, "values": {"filled_shells": {"Cs 5p": {"electrons_per_atom": 5.9, "centre_eV": -5.77, "lower_mark_eV": -6.0, "upper_mark_eV": -4.7}, "W 5d": {"electrons_per_atom": 3.2, "centre_eV": -2.83, "lower_mark_eV": -3.6, "upper_mark_eV": -2.6}, "O 2p": {"electrons_per_atom": 4.9, "centre_eV": -1.34, "lower_mark_eV": -3.0, "upper_mark_eV": -0.2}}, "shares_within_0.3_eV_of_the_valence_band_top_percent": {"O 2p": 98, "the rest": 2}, "shares_within_0.3_eV_of_the_conduction_band_bottom_percent": {"W 5d": 54, "O 2p": 33, "the rest": 13}, "shares_of_the_highest_filled_state_percent": {"O 2p": 97, "the rest": 3}, "shares_of_the_lowest_empty_state_percent": {"O 2p": 1, "the rest": 99}}, "ground_state": {"method": "r²SCAN", "program": "our DFT code", "energy_above_hull_meV_per_atom": 7, "magnetic_order": "none"}, "notes_on_the_results": {"notes": ["The highest energy at which Cs 5p holds most of the states is −5.47 eV, and the next band begins 2.25 eV above that."]}, "run_times": {"this_property": ["Our DFT code, r²SCAN single point with density of states (14 atoms, 75 k-points, 700-point k-mesh for the density of states): 18 s on 16 vCPUs (Intel Xeon)."]}}